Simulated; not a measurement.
{"formula": "Y3Au2Al7", "space_group": "R-3m", "property": "plasma frequency and Fermi velocity", "method": {"name": "r²SCAN", "program": "The DFT code and BoltzTraP2 26.3.1", "known_error": "In our tests on 28 metals, its plasma frequencies missed the measured ones by 13% in the median and were mostly too high, most of all in the magnets Fe and FeSn, at 1.7 and 2.6 times the measured."}, "notes": ["BoltzTraP2 interpolated the bands from 266 irreducible k-points. The sums over the Fermi surface are at 300 K, without spin–orbit coupling. The plasma frequency is Drude's, unscreened. All electrons are taken to have one mean free path λ, which isn't calculated. Correlations that make electrons heavier are left out."], "values": {"plasma_frequency_eV": 3.9, "rms_fermi_velocity_1e5_m_per_s": 5.68, "resistivity_times_mean_free_path_1e-16_ohm_m2": 19.7, "lowest_plasma_frequency_eV": 3.31, "highest_plasma_frequency_eV": 4.16, "resistivity_times_mean_free_path_along_best_axis_1e-16_ohm_m2": 17.4, "resistivity_times_mean_free_path_along_worst_axis_1e-16_ohm_m2": 27.1}, "structure": {"cell": {"a": 5.542, "c": 26.077}, "sites": [["Y", "3a", 0, 0, 0], ["Y", "6c", 0, 0, 0.1426], ["Au", "6c", 0, 0, 0.3359], ["Al", "3b", 0, 0, 0.5], ["Al", "18h", 0.1628, 0.8372, 0.2508]], "relaxed_in": "r²SCAN", "starting_structure": "a calculated one from the Alexandria database"}, "ground_state": {"method": "r²SCAN", "program": "dft", "energy_above_hull_meV_per_atom": 20, "magnetic_order": "none"}, "notes_on_the_results": {"notes": ["The plasma frequency is 4.16 eV in the ab plane and 3.31 along c, with a root mean square of 3.90. On their own k-mesh, these sums have 0.35 states per eV and atom at the Fermi level.", "The resistivity times λ is 17.4 × 10⁻¹⁶ Ω m² in the ab plane and 27.1 along c, with a harmonic mean of 19.7."]}, "run_times": {"this_property": ["r²SCAN single point with band energies (12 atoms, 196 k-points, bands at 42 k-points): 15 s on 4 vCPUs (AMD EPYC).", "r²SCAN single point with band energies, 4 runs (12 atoms, 196 k-points): from 8 s (bands at 98 k-points) to 21 s (bands at 320 k-points) on 16 vCPUs (AMD EPYC), summing to 62 s.", "BoltzTraP2, band interpolation and Boltzmann transport, 3 runs (12 atoms, 5 bands): from 5 s (98 irreducible k-points) to 6 s (266 irreducible k-points) on 4 vCPUs (AMD EPYC), summing to 17 s.", "Together these used 19 vCPU-minutes."]}}